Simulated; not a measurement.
{"material": "amorphous ErScO₃ on GaN", "family": "amorphous insulators on GaN and silicon carbide", "design": {"channel": "GaN", "host": "Sc", "guest": "Er", "share": 0.5, "nitrogen": 0}, "what": "one cell of amorphous ErScO₃", "formula": "Er20Sc20O60", "method": "Quenched from the melt with the learned potential PET-MAD, which also gave the vibrations, and relaxed with its cell in r²SCAN (our DFT code). The gap with vibrations is from one snapshot, so its difference from the gap at rest is noisy. A gap is at Γ. It passes over one filled level for every 20 anions, and up to as many empty ones that are spread over fewer than ten atoms. The optical permittivity is from r²SCAN in VASP.", "check_against_measurements": {"summary": "Barriers for holes were compared with 18 photoemission values from three groups, mostly of simple oxides on GaN. A change of insulator within one group's values was 0.63 eV off, against 1.03 eV for predicting no change, but among the metal oxides alone it was hardly better than predicting no change. Barriers for electrons failed the same check (1.6 eV off, no better than no change), and oxynitrides, the interface's own dipole and the other properties are unchecked.", "properties": {"barrier for holes": {"bar": "missed, with an error in a change of 0.63 eV, where 0.5 was allowed and predicting no change gives 1.03", "least_change_taken_as_resolved": "0.65 eV"}}, "failed": {"barrier for electrons": "an error in a change of 1.63 eV, against a bar of 0.50 and 1.60 for predicting no change"}}, "known_limit": "Against 12 measured cases on GaN and SiC, ten of this method's conduction edges were within about 0.8 eV, as often high as low. MgO's was about 3 eV too low, and that of an oxide of Al and Ti 1.5 eV too high. So a change in the barrier for electrons between insulators was no better than predicting none. Where our DFT code holds a lanthanide's 4f shell in the core, it uses pslibrary's PAW files with an added f projector. That projector was set by agreement with VASP, so a repeat in VASP isn't wholly independent.", "caveats": ["The learned potential treated Er as Y. DFT has Er with its 4f shell in the core, so the edges leave out any 4f levels.", "By our own rule, a cell is partly crystallised if its cations' strongest Bragg peak is over half a perfect crystal's. Glassy ones have 0.15 to 0.4 of it, and some lie between.", "The hybrid's gaps of these glasses can miss those of real films by about 2 eV either way. Silica's is 9.9 eV against a measured 8.9 (Afanas'ev and Stesmans, 2000), and MgO's barriers on GaN are 2.3 eV for holes and 0.1 for electrons, against a measured 1.2 and 2.8 (Supardan and colleagues, 2019)."], "quench_ps": 14.1, "partly_crystallised": false, "density_g_cm3": 6.368, "optical_permittivity_zz": 3.926, "gap_ev": {"r2scan": 4.376, "hse06": 5.439, "dielectric_dependent_pbe0": 6.224, "dielectric_dependent_pbe0_with_vibrations": 5.89}, "cations": {"Er": {"anions_around": 6.7, "median_bond_angstrom": 2.272}, "Sc": {"anions_around": 5.7, "median_bond_angstrom": 2.088}}, "largest_force_left_ev_angstrom": 0.016, "structure_from_learned_potential": {"lattice_angstrom": [[11.167, 0.0, 0.0], [0.0, 11.167, 0.0], [0.0, 0.0, 11.167]], "sites_fractional": [["O", 0.5504, 0.3901, 0.4309], ["Er", 0.4135, 0.727, 0.2482], ["Er", 0.521, 0.5579, 0.5525], ["Er", 0.1115, 0.4552, 0.0258], ["O", 0.4376, 0.5237, 0.216], ["O", 0.2145, 0.2213, 0.6329], ["O", 0.9737, 0.6091, 0.0802], ["Er", 0.1886, 0.0022, 0.3949], ["Er", 0.0997, 0.712, 0.2067], ["Sc", 0.2572, 0.4792, 0.2667], ["O", 0.1237, 0.8195, 0.026], ["O", 0.0627, 0.2442, 0.0313], ["Er", 0.3792, 0.2818, 0.4953], ["Sc", 0.7912, 0.9481, 0.8784], ["O", 0.8691, 0.3785, 0.1121], ["O", 0.5768, 0.8736, 0.2534], ["O", 0.5857, 0.4807, 0.8879], ["O", 0.3553, 0.1302, 0.374], ["Er", 0.755, 0.467, 0.9727], ["O", 0.1064, 0.4458, 0.6601], ["Sc", 0.8898, 0.5226, 0.2147], ["Er", 0.3928, 0.8224, 0.6461], ["O", 0.9146, 0.3485, 0.8517], ["O", 0.6356, 0.0008, 0.9871], ["O", 0.5567, 0.7026, 0.6816], ["Sc", 0.9357, 0.4783, 0.7066], ["O", 0.7779, 0.1896, 0.4346], ["Sc", 0.0802, 0.3012, 0.5411], ["O", 0.8895, 0.8373, 0.7818], ["Er", 0.7637, 0.714, 0.7011], ["O", 0.5952, 0.1315, 0.2245], ["O", 0.4586, 0.1824, 0.6454], ["Sc", 0.729, 0.349, 0.501], ["O", 0.9607, 0.6309, 0.6083], ["O", 0.2096, 0.3527, 0.8848], ["O", 0.0722, 0.444, 0.2328], ["O", 0.6762, 0.7839, 0.89], ["Er", 0.9716, 0.7251, 0.9179], ["O", 0.7902, 0.9505, 0.3833], ["O", 0.2996, 0.6442, 0.6139], ["O", 0.1316, 0.6094, 0.8752], ["Sc", 0.258, 0.7057, 0.9626], ["Sc", 0.9243, 0.8294, 0.4], ["O", 0.8453, 0.5849, 0.8335], ["Sc", 0.5791, 0.1768, 0.0502], ["O", 0.2733, 0.9618, 0.5843], ["Er", 0.0862, 0.2199, 0.8176], ["O", 0.533, 0.6793, 0.3991], ["O", 0.9143, 0.0916, 0.8995], ["Er", 0.9008, 0.0653, 0.5387], ["O", 0.7773, 0.7467, 0.4953], ["O", 0.2221, 0.0878, 0.8648], ["Sc", 0.5852, 0.055, 0.6463], ["O", 0.4167, 0.053, 0.0747], ["O", 0.0495, 0.166, 0.4216], ["O", 0.472, 0.9878, 0.7684], ["O", 0.1616, 0.0972, 0.1894], ["O", 0.2204, 0.4025, 0.4369], ["O", 0.5443, 0.9275, 0.5338], ["Er", 0.0451, 0.2442, 0.2403], ["O", 0.2802, 0.3598, 0.1272], ["O", 0.8893, 0.1263, 0.1725], ["O", 0.0232, 0.9212, 0.5041], ["O", 0.4474, 0.2646, 0.954], ["O", 0.2333, 0.6458, 0.346], ["Er", 0.2662, 0.4932, 0.7629], ["Sc", 0.6062, 0.4713, 0.2596], ["Sc", 0.7522, 0.0972, 0.2889], ["Sc", 0.8462, 0.5766, 0.4765], ["O", 0.3663, 0.5542, 0.9252], ["Er", 0.5211, 0.6654, 0.8717], ["Sc", 0.434, 0.4307, 0.0468], ["O", 0.0331, 0.887, 0.2636], ["Er", 0.144, 0.5939, 0.5142], ["O", 0.4791, 0.7707, 0.0509], ["Er", 0.5367, 0.3212, 0.7831], ["O", 0.9634, 0.2005, 0.6615], ["O", 0.3192, 0.892, 0.2891], ["Er", 0.682, 0.7993, 0.0923], ["Sc", 0.4439, 0.0234, 0.2569], ["O", 0.9615, 0.6503, 0.3463], ["Er", 0.0258, 0.9817, 0.0917], ["O", 0.7566, 0.0395, 0.7051], ["O", 0.7148, 0.5234, 0.5961], ["O", 0.8641, 0.8679, 0.0353], ["O", 0.2337, 0.6064, 0.1144], ["O", 0.424, 0.4243, 0.6628], ["O", 0.9125, 0.4033, 0.5333], ["Sc", 0.3102, 0.0844, 0.705], ["O", 0.3643, 0.7957, 0.8443], ["O", 0.71, 0.2473, 0.9281], ["O", 0.5935, 0.3655, 0.1194], ["Sc", 0.8121, 0.2067, 0.7712], ["Sc", 0.6352, 0.8313, 0.4197], ["Er", 0.2707, 0.1847, 0.0321], ["O", 0.7704, 0.468, 0.3473], ["Sc", 0.4694, 0.9328, 0.9451], ["O", 0.7172, 0.5984, 0.1365], ["O", 0.6868, 0.2726, 0.6644], ["Sc", 0.8806, 0.2271, 0.0181]]}, "structure_after_r2scan": {"lattice_angstrom": [[11.054, -0.253, 0.274], [-0.253, 11.176, 0.034], [0.274, 0.034, 10.998]], "sites_fractional": [["O", 0.5418, 0.3948, 0.4311], ["Er", 0.4089, 0.7261, 0.2524], ["Er", 0.521, 0.5635, 0.5519], ["Er", 0.1017, 0.4489, 0.0223], ["O", 0.4306, 0.5284, 0.2103], ["O", 0.2126, 0.2198, 0.629], ["O", 0.9741, 0.6069, 0.0803], ["Er", 0.191, 0.0016, 0.4001], ["Er", 0.0963, 0.7085, 0.2049], ["Sc", 0.249, 0.4784, 0.2601], ["O", 0.1226, 0.817, 0.0262], ["O", 0.0596, 0.2406, 0.0314], ["Er", 0.3739, 0.2867, 0.4945], ["Sc", 0.797, 0.9471, 0.8723], ["O", 0.8653, 0.3759, 0.1079], ["O", 0.6105, 0.9017, 0.2567], ["O", 0.5815, 0.487, 0.8901], ["O", 0.3519, 0.1346, 0.3741], ["Er", 0.7472, 0.4618, 0.9796], ["O", 0.1102, 0.4487, 0.6549], ["Sc", 0.8903, 0.5134, 0.2175], ["Er", 0.4027, 0.8292, 0.6501], ["O", 0.9246, 0.3499, 0.852], ["O", 0.6422, 0.0093, 0.9807], ["O", 0.5608, 0.706, 0.682], ["Sc", 0.9407, 0.4788, 0.7132], ["O", 0.7508, 0.1684, 0.4447], ["Sc", 0.0789, 0.3021, 0.5391], ["O", 0.8971, 0.8334, 0.7785], ["Er", 0.7682, 0.7083, 0.7071], ["O", 0.5986, 0.1448, 0.221], ["O", 0.4584, 0.1895, 0.6357], ["Sc", 0.7186, 0.3396, 0.4973], ["O", 0.9658, 0.631, 0.6041], ["O", 0.208, 0.3524, 0.8799], ["O", 0.0629, 0.4346, 0.233], ["O", 0.6804, 0.785, 0.8921], ["Er", 0.9706, 0.7243, 0.9191], ["O", 0.8063, 0.9417, 0.3945], ["O", 0.3113, 0.6476, 0.6094], ["O", 0.1262, 0.6071, 0.8682], ["Sc", 0.2521, 0.703, 0.9576], ["Sc", 0.9326, 0.822, 0.4161], ["O", 0.8441, 0.5838, 0.8382], ["Sc", 0.5755, 0.187, 0.0476], ["O", 0.279, 0.9566, 0.585], ["Er", 0.0842, 0.2159, 0.8155], ["O", 0.5403, 0.6769, 0.3845], ["O", 0.9113, 0.0973, 0.8943], ["Er", 0.8983, 0.0654, 0.5355], ["O", 0.7758, 0.7365, 0.5043], ["O", 0.2147, 0.0881, 0.8648], ["Sc", 0.5929, 0.0709, 0.6364], ["O", 0.4174, 0.0605, 0.073], ["O", 0.0475, 0.1655, 0.4201], ["O", 0.473, 0.9979, 0.7662], ["O", 0.1644, 0.0947, 0.1854], ["O", 0.222, 0.4075, 0.4351], ["O", 0.551, 0.9301, 0.5327], ["Er", 0.0482, 0.2348, 0.2373], ["O", 0.2715, 0.3574, 0.1229], ["O", 0.8894, 0.1161, 0.181], ["O", 0.0268, 0.9281, 0.5133], ["O", 0.4458, 0.2697, 0.9466], ["O", 0.23, 0.6487, 0.3395], ["Er", 0.2655, 0.4949, 0.7607], ["Sc", 0.5986, 0.4813, 0.2605], ["Sc", 0.7382, 0.0718, 0.29], ["Sc", 0.8444, 0.5675, 0.482], ["O", 0.3616, 0.5569, 0.9195], ["Er", 0.5215, 0.6703, 0.8743], ["Sc", 0.4323, 0.4349, 0.0403], ["O", 0.0434, 0.8821, 0.27], ["Er", 0.1531, 0.5954, 0.517], ["O", 0.4847, 0.775, 0.0612], ["Er", 0.5343, 0.3328, 0.7746], ["O", 0.9644, 0.1998, 0.6603], ["O", 0.3283, 0.8931, 0.298], ["Er", 0.6854, 0.795, 0.0952], ["Sc", 0.4466, 0.032, 0.2577], ["O", 0.9574, 0.6458, 0.3439], ["Er", 0.0287, 0.9733, 0.1008], ["O", 0.7588, 0.038, 0.704], ["O", 0.7018, 0.5134, 0.6022], ["O", 0.8674, 0.8658, 0.0355], ["O", 0.2252, 0.6014, 0.1092], ["O", 0.421, 0.4271, 0.6608], ["O", 0.9047, 0.3988, 0.5393], ["Sc", 0.3104, 0.0844, 0.702], ["O", 0.3746, 0.7977, 0.8484], ["O", 0.7131, 0.2581, 0.932], ["O", 0.5877, 0.3747, 0.1161], ["Sc", 0.8123, 0.2071, 0.7733], ["Sc", 0.6456, 0.8299, 0.4236], ["Er", 0.2688, 0.1854, 0.025], ["O", 0.7637, 0.4624, 0.3508], ["Sc", 0.4781, 0.939, 0.9462], ["O", 0.7146, 0.5997, 0.1382], ["O", 0.6827, 0.2621, 0.6692], ["Sc", 0.8761, 0.2198, 0.0257]]}, "run_times": ["r²SCAN and HSE06 on the channel's crystal in our DFT code (4 atoms): 11 s on 16 vCPUs (Intel Xeon).", "melt, quench and vibrations of the glass with PET-MAD, 6 runs (100 atoms): 2,528 to 2,619 s each on 4 vCPUs (AMD EPYC).", "r²SCAN relaxation of the glass in our DFT code, 6 runs (100 atoms): 196 to 622 s each on 16 vCPUs (Intel Xeon).", "levels of the glass in our DFT code, once with HSE06 and twice with dielectric-dependent PBE0, 6 runs (100 atoms): 238 to 430 s each on 16 vCPUs (AMD EPYC, Intel Xeon).", "melt and quench of the insulator on the channel with PET-MAD, 10 runs (282 atoms): 744 to 2,513 s each on 16 vCPUs (AMD EPYC, Intel Xeon).", "r²SCAN relaxation of the stack in our DFT code, 10 runs (372 atoms): 472 to 1,473 s each on 16 vCPUs (AMD EPYC, Intel Xeon)."]}